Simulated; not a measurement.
{"formula": "AlHBr4", "space_group": "C2/c", "property": "relaxed structure and formation energy", "method": {"name": "r²SCAN+rVV10", "program": "dft", "known_error": "On layered crystals in our tests, it missed measured formation enthalpies by 0.08 eV per atom and volumes by 1.9% on average. Its competing phases and elements may have used any of our builds. Put on one zero, their energies agreed within 0.13 meV per atom in nine of ten, but about one magnetic run in fifty ended in another state."}, "notes": ["A learned potential took the relaxation's first steps, and DFT finished it. No distortion of lower symmetry was looked for, except any that an order of spins or orbitals brings, so the crystal may be unstable against one.", "The hull is built from a list of measured and predicted phases of these elements, in the same method. Most of those were relaxed by a learned potential and then loosely by DFT, which in a few left the potential's cell as it was.", "A label such as Br1 counts that element's sites, in the structure's order.", "The formation energy is relative to fcc Al, H₂ molecules and solid Br₂.", "Our list of phases has no other structure of this formula, so none was compared.", "The gap of a halide in r²SCAN+rVV10 is typically 25 to 35% too narrow, by our tests."], "structure": {"cell": {"a": 5.997, "b": 17.793, "c": 6.347, "beta": 93.93}, "sites": [["Al", "4e", 0, 0.0517, 0.25], ["H", "4e", 0, 0.6446, 0.25], ["Br", "8f", 0.2321, 0.0492, 0.5869], ["Br", "8f", 0.2458, 0.1523, 0.1133]], "relaxed_in": "r²SCAN+rVV10", "before_relaxation": {"source": "a calculated one from the Alexandria database", "space_group": "C2/c", "cell": {"a": 6.194, "b": 18.483, "c": 6.47, "beta": 95.35}, "sites": [["Al", "4e", 0, 0.0503, 0.25], ["H", "4e", 0, 0.6401, 0.25], ["Br", "8f", 0.2252, 0.0473, 0.5904], ["Br", "8f", 0.2429, 0.149, 0.1258]]}}, "values": {"formation_energy_eV_per_atom": -0.86, "energy_above_hull_meV_per_atom": 58, "cohesive_energy_eV_per_atom": 2.86, "band_gap_eV": 4.37, "gap_is_direct": true, "least_direct_gap_eV": 4.37, "density_g_per_cm3": 3.42, "volume_Å3_per_atom": 28.15, "magnetic_order": "none", "dimensions_of_bonding": 2, "is_polar": false, "nearest_neighbours_Å": {"H–Br": 1.71, "Al–Br": 2.47}, "neighbours": {"Al": "6 Br (2 at 2.47, 2 at 2.51 and 2 at 2.54 Å) [AlBr₆ octahedron, angles 86 to 93°]", "H": "2 Br at 1.71 Å (171° apart)", "Br1": "2 Al at 2.47 and 2.54 Å (94° apart)", "Br2": "1 H at 1.71 Å and 1 Al at 2.51 Å"}, "shortest_distances_of_other_pairs_Å": {"Al–Al": 3.67}, "lowest_mixture_of_other_formulas": [{"formula": "AlBr3", "space_group": "C2/m", "share_of_atoms": 0.667, "formation_energy_eV_per_atom": -1.246, "structure_is_by_analogy": true}, {"formula": "HBr", "space_group": "Cmc2_1", "share_of_atoms": 0.333, "formation_energy_eV_per_atom": -0.264, "structure_is_from": "the Materials Project"}], "energy_above_that_mixture_meV_per_atom": 58}, "notes_on_the_results": {"notes": ["Through its 6 Br, Al shares edges with 2 Al.", "The strongest bonds, judged by their lengths, form layers, and the shortest contact between those is Br–Br at 3.77 Å.", "The AlBr₃ in the mixture lies 26 meV per atom below a measured form, which is in space group P2_1/c (COD 1557154).", "No moments survive from a start with parallel spins.", "The band gap is direct, at a point near k = (0, 0.38, 0). Here k is in the reciprocal axes of the conventional cell."]}, "run_times": {"relaxation_and_ground_state": ["The learned potential PET-MAD, first guess at the structure, which DFT may not use (12 atoms): 15 s on 4 vCPUs (AMD EPYC).", "r²SCAN+rVV10 single point (12 atoms, 36 k-points, spin-polarised): 36 s on 4 vCPUs (Intel Xeon).", "r²SCAN+rVV10 relaxation, 2 runs (12 atoms): 6 s (108 k-points, 2 steps) and 8 s (36 k-points, 6 steps) on 16 vCPUs.", "r²SCAN+rVV10 single point with band energies (12 atoms, 36 k-points, bands at 65 k-points): 4 s on 16 vCPUs (AMD EPYC).", "r²SCAN+rVV10 single point with band energies, 2 runs (12 atoms, 36 k-points): 9 s (bands at 11 k-points) and 13 s (bands at 9 k-points) on 4 vCPUs (Intel Xeon).", "Together these used 9.7 vCPU-minutes."]}}